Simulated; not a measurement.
{"formula": "C10H18N2O3", "space_group": "P2_1", "property": "refractive index and optical absorption", "method": {"name": "r²SCAN+rVV10 by independent particles, moved to HSE06's gap, without excitons, local fields, phonons or spin–orbit coupling", "program": "dft", "known_error": "In our tests on three crystals of molecules or rare-gas atoms the refractive index was 6 to 9% too high, partly because their relaxed cells are denser than the measured ones."}, "notes": ["The onsets rest on HSE06's gap, which is too narrow in such crystals, and leave out excitons, which lower a real edge and so take back much of that error, or reverse it. In our two tests, that gap lay 0.3 and 0.4 eV above the measured edge of absorption.", "Coordinates of k are in the reciprocal axes of the conventional cell.", "The remaining notes are on the crystal's structure and ground state.", "In a crystal of molecules, the gap in r²SCAN+rVV10 was typically 35 to 45% narrower than by G₀W₀ in our tests."], "values": {"refractive_index_at_long_wavelengths": 1.58, "electronic_permittivity": 2.5, "refractive_index_at_589_nm": 1.59, "refractive_index_at_589_nm_by_polarisation": {"at 5° from a": 1.58, "nearly perpendicular to the ab plane": 1.59, "along b": 1.6}, "birefringence_at_long_wavelengths": 0.02, "birefringence_at_589_nm": 0.02, "abbe_number": 64, "onset_of_direct_absorption_at_1_per_μm_eV": 6.47, "onset_above_band_gap_eV": 0.01, "onset_of_direct_absorption_at_10_per_μm_eV": 6.58, "direct_absorption_at_589_nm_per_μm": 0, "efficiency_of_an_ideal_solar_cell_0.5_μm_thick_by_direct_absorption_percent": 0.0}, "structure": {"cell": {"a": 6.22, "b": 10.419, "c": 8.664, "beta": 107.39}, "sites": [["C", "2a", 0.0019, 0.001, 0.0075], ["C", "2a", 0.0141, 0.3962, 0.4865], ["C", "2a", 0.0349, 0, 0.1894], ["C", "2a", 0.168, 0.8937, 0.4297], ["C", "2a", 0.1698, 0.402, 0.0809], ["C", "2a", 0.2437, 0.0697, 0.2908], ["C", "2a", 0.3409, 0.7908, 0.4993], ["C", "2a", 0.4018, 0.1673, 0.8123], ["C", "2a", 0.4453, 0.0383, 0.2313], ["C", "2a", 0.4812, 0.1524, 0.9922], ["H", "2a", 0.0605, 0.9219, 0.6405], ["H", "2a", 0.0609, 0.5975, 0.0328], ["H", "2a", 0.1159, 0.5418, 0.7898], ["H", "2a", 0.1029, 0.3053, 0.049], ["H", "2a", 0.0911, 0.3013, 0.493], ["H", "2a", 0.1439, 0.4663, 0.5427], ["H", "2a", 0.2103, 0.4142, 0.2115], ["H", "2a", 0.2191, 0.1733, 0.2944], ["H", "2a", 0.2662, 0.6963, 0.4643], ["H", "2a", 0.2434, 0.2212, 0.7776], ["H", "2a", 0.2595, 0.8886, 0.9738], ["H", "2a", 0.325, 0.4103, 0.0476], ["H", "2a", 0.3948, 0.7978, 0.631], ["H", "2a", 0.3706, 0.0762, 0.7484], ["H", "2a", 0.4113, 0.5986, 0.7102], ["H", "2a", 0.4869, 0.8012, 0.4556], ["H", "2a", 0.4913, 0.9375, 0.2561], ["H", "2a", 0.5299, 0.2214, 0.7779], ["O", "2a", 0.076, 0.8743, 0.259], ["O", "2a", 0.2747, 0.0186, 0.4482], ["O", "2a", 0.3705, 0.7222, 0.9205], ["N", "2a", 0.209, 0.9827, 0.9621], ["N", "2a", 0.3854, 0.0585, 0.058]], "relaxed_in": "r²SCAN+rVV10", "starting_structure": "a measured one from the Crystallography Open Database"}, "ground_state": {"method": "r²SCAN+rVV10", "program": "dft", "energy_above_hull_meV_per_atom": 174, "magnetic_order": "none"}, "notes_on_the_results": {"notes": ["Every transition is moved up by 1.24 eV, which makes the least direct gap 6.46 eV, as in HSE06. That is also its band gap, to within 0.02 eV.", "The transition across r²SCAN+rVV10's least direct gap, at the zone-boundary point k = (0.5, 0, 0), is weak: its Kane energy 2|p|²/m is 0.11 eV, as a mean over polarisations. No transition at that point up to 3.0 eV higher has a mean Kane energy of 1 eV.", "Some polarisation reaches 1 per μm at 6.46 eV, and at 7.04 eV all of them do, a spread of 0.59 eV. The first polarisation lies at 12° from a and the last nearly perpendicular to the ab plane, 85° apart. In between, the strongest absorption falls back to 0.80 per μm, at 6.96 eV.", "Up to 13 eV, the mean ε₂, smoothed by 0.1 eV, has peaks of 1.7 at 6.7 eV, 0.86 at 7.8 eV and 1.6 at 9.7 eV.", "The remaining notes are on the crystal's structure and ground state.", "Its volume ends 6% smaller than in the measured structure from which it began. The calculation leaves out thermal and zero-point expansion."]}, "run_times": {"this_property": ["HSE06 single point with band energies (66 atoms, 12 k-points, bands at 7 k-points): 63 s on 16 vCPUs (Intel Xeon).", "r²SCAN+rVV10 single point with independent-particle optics (66 atoms, 36 k-points, 18-point k-mesh for the optics, 228 bands, k·p interpolation between the k-points): 92 s on 16 vCPUs (Intel Xeon).", "r²SCAN+rVV10 single point with independent-particle optics (66 atoms, 36 k-points, 1 k-point for the optics, 100 empty bands): 30 s on 16 vCPUs (Intel Xeon).", "Together these used 49 vCPU-minutes."]}}